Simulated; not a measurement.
{"material": "amorphous Zn₅₁Sn₄₉ oxide", "family": "amorphous oxide semiconductors", "design": {"base": "Sn", "second": "Zn", "second_percent": 51, "third": null, "third_percent": 0, "fourth": null, "fourth_percent": 0}, "nominal_atomic_percent": {"O": 59.84, "Sn": 19.68, "Zn": 20.48}, "method": "One cell of this glass, which learned potentials quenched from the melt and DFT then relaxed. One cell's values scatter about the glass's. Springs kept the hot anions from pairing. So fast a quench leaves more disorder than a real glass has, and the composition may really crystallise or unmix. VASP then calculated the cells in r²SCAN+rVV10 at one k-point, without spin. A cell counts as relaxed if no force is over 0.15 eV/Å. A learned potential proposes how the ions follow a strain or a field, and directions in which it slides are pinned. That can leave one cell's modulus a fifth too high. The moduli are Voigt's averages, an upper bound. Neighbours are counted within 1.32 times the cation's usual distance to its three nearest anions, and their means are over the cations. The mean bond length averages each kind of bond's median. The formation energy is from the elements' crystals and molecules, whose runs had their own cutoff and k-meshes, with no correction. The electrons' responses are plain r²SCAN's. ε∞ is from our DFT code, by perturbation theory on a 3×3×3 mesh, with the cells as VASP had relaxed them. The ions' part of κ is VASP's, with Born charges from a finite field at one k-point. The spectrum is VASP's, of independent electrons on a 3×3×3 mesh, with the empty bands raised by HSE06's shift. Tauc's line is fitted where α is 30,000 to 200,000 per cm, and no gap is given where it ends well below the cells' lowest transitions. The index is at 633 nm, from our DFT code's ε∞, with that spectrum's dispersion.", "check_against_measurements": {"summary": "Against measurements on dense films and bulk glasses of oxides and oxynitrides, this method's mean error, and its root-mean-square error in a change, were: density 1% low and 5% (45 cases); Young's modulus 18% low and 21% (29 cases); index 1% high and 3% (34 cases); dielectric constant κ 3% low and 37% (76 cases); Tauc gap 13% low and 23% (31 cases, and 1 with no value). Over amorphous materials of all sorts, they were 1% high and 2% for 50 bond lengths, and 1% high and 13% for 53 coordination numbers. No formation energy or thermal conductivity was compared. Those cases had ε∞ from VASP's finite field at one k-point, so the index and κ with our DFT code's ε∞ haven't been compared with measurements.", "properties": {"density": {"bar": "met", "least_change_taken_as_resolved": "12%"}, "Young's modulus": {"bar": "missed, with an error in a change of 21% (23% among films), against a bar of 11% and 64% for predicting no change", "least_change_taken_as_resolved": "26%"}, "refractive index": {"bar": "missed, with an error in a change of 4.1% among films, against a bar of 3.5% and 19% for predicting no change", "least_change_taken_as_resolved": "7%"}, "dielectric constant κ": {"bar": "missed, with an error in a change of 37% (45% among films), against a bar of 15% and 90% for predicting no change", "least_change_taken_as_resolved": "57%"}, "mean bond length": {"bar": "missed, with an error in a change of 2.7% among films, against a bar of 2% and 22% for predicting no change", "least_change_taken_as_resolved": "4%"}, "mean coordination number": {"bar": "missed, with an error in a change of 13% (15% among films), against a bar of 10% and 69% for predicting no change", "least_change_taken_as_resolved": "17%"}}}, "atoms_in_the_cell": {"O": 60, "Sn": 20, "Zn": 20}, "density_g_per_cm3": 6.203, "youngs_modulus_gpa": 125.605, "mean_coordination": 5.1, "mean_bond_length_angstrom": 2.035, "formation_energy_ev_per_atom": -1.7, "static_dielectric_constant": 14.056, "refractive_index": 2.109, "bulk_modulus_gpa": 118.896, "shear_modulus_gpa": 47.437, "electronic_dielectric_constant": 4.222, "hse06_gap_between_levels_at_gamma_ev": 2.308, "failures": [], "structure_from_the_learned_potential": {"cubic_cell_side_angstrom": 10.762, "positions_angstrom": {"O": [[1.429, 6.321, 8.257], [2.029, 0.813, 2.999], [4.507, 4.335, 0.359], [6.992, 2.769, 10.224], [3.928, 9.86, 1.7], [1.32, 10.524, 0.684], [4.019, 7.924, 4.004], [1.327, 4.865, 0.044], [1.809, 7.6, 0.469], [4.599, 1.545, 10.705], [7.486, 8.34, 0.607], [5.536, 10.758, 4.893], [4.634, 7.051, 9.079], [0.454, 1.112, 6.793], [9.497, 9.765, 1.779], [8.277, 0.397, 9.557], [0.463, 3.988, 7.037], [2.254, 2.319, 0.379], [2.661, 4.728, 5.23], [7.495, 7.636, 8.465], [9.252, 6.125, 6.816], [1.307, 8.615, 3.01], [5.294, 2.617, 5.574], [4.724, 7.455, 1.187], [2.389, 3.469, 2.932], [10.718, 3.003, 4.486], [6.655, 0.337, 1.145], [9.646, 7.129, 1.12], [2.859, 1.923, 5.414], [4.79, 1.986, 2.688], [7.924, 6.42, 3.096], [8.535, 10.671, 6.843], [0.025, 10.591, 4.421], [10.483, 4.564, 2.398], [0.616, 8.83, 6.64], [2.442, 9.136, 8.997], [5.76, 8.854, 6.967], [8.363, 4.348, 4.717], [10.034, 1.598, 1.558], [5.853, 1.348, 7.831], [4.285, 6.369, 6.516], [6.552, 4.772, 7.771], [3.396, 9.924, 6.527], [2.141, 6.051, 2.554], [0.051, 6.363, 4.544], [0.239, 0.131, 9.155], [2.974, 1.229, 8.047], [10.085, 8.15, 9.319], [7.178, 5.677, 10.462], [6.726, 7.038, 5.469], [9.545, 5.286, 9.472], [8.464, 2.898, 7.607], [6.574, 9.1, 3.021], [9.083, 8.504, 4.394], [4.973, 4.807, 3.58], [7.443, 3.43, 2.207], [10.435, 2.7, 9.407], [5.58, 9.782, 9.742], [2.633, 3.916, 8.469], [8.234, 1.273, 3.835]], "Sn": [[9.551, 1.151, 8.061], [5.728, 9.225, 0.975], [0.522, 1.488, 10.717], [5.635, 8.76, 4.875], [1.661, 10.317, 7.538], [7.852, 4.216, 9.223], [6.289, 0.918, 9.764], [0.523, 6.136, 1.316], [0.654, 4.546, 8.945], [4.412, 0.896, 6.425], [1.069, 4.698, 3.973], [8.571, 7.139, 10.102], [8.39, 8.234, 2.45], [9.15, 2.993, 3.142], [8.73, 6.491, 4.952], [3.028, 7.964, 2.187], [3.935, 3.203, 4.192], [0.484, 10.391, 2.518], [5.974, 6.727, 7.462], [3.366, 1.025, 1.549]], "Zn": [[3.535, 2.628, 9.519], [5.25, 6.041, 10.673], [0.484, 8.383, 4.795], [1.866, 2.621, 7.052], [2.844, 4.259, 1.233], [7.531, 9.41, 7.794], [1.088, 1.409, 4.744], [10.583, 7.348, 7.584], [9.513, 4.104, 6.292], [0.764, 9.066, 10.201], [8.556, 0.406, 0.845], [4.099, 6.117, 4.646], [8.962, 10.608, 4.972], [6.818, 4.884, 3.314], [6.408, 0.902, 3.297], [2.802, 5.388, 7.14], [2.699, 7.188, 9.456], [5.865, 3.181, 1.095], [6.64, 3.003, 6.806], [4.324, 9.108, 8.358]]}}, "structure_relaxed_by_dft": {"cubic_cell_side_angstrom": 10.751, "positions_angstrom": {"O": [[1.423, 6.315, 8.249], [2.036, 0.803, 3.008], [4.5, 4.312, 0.335], [6.985, 2.769, 10.212], [3.922, 9.852, 1.689], [1.321, 10.509, 0.687], [4.009, 7.93, 3.996], [1.322, 4.857, 0.05], [1.818, 7.589, 0.47], [4.598, 1.541, 10.696], [7.477, 8.326, 0.604], [5.53, 10.75, 4.883], [4.631, 7.047, 9.074], [0.456, 1.117, 6.786], [9.479, 9.758, 1.789], [8.275, 0.405, 9.554], [0.471, 3.987, 7.027], [2.249, 2.316, 0.378], [2.664, 4.718, 5.22], [7.492, 7.625, 8.457], [9.236, 6.107, 6.811], [1.286, 8.598, 2.99], [5.298, 2.612, 5.557], [4.72, 7.442, 1.189], [2.383, 3.454, 2.923], [10.703, 3.004, 4.484], [6.644, 0.34, 1.146], [9.637, 7.127, 1.125], [2.859, 1.92, 5.414], [4.783, 1.991, 2.689], [7.92, 6.41, 3.085], [8.526, 10.661, 6.838], [0.012, 10.579, 4.418], [10.462, 4.558, 2.386], [0.623, 8.816, 6.633], [2.433, 9.126, 8.994], [5.759, 8.852, 6.955], [8.34, 4.339, 4.71], [10.031, 1.601, 1.561], [5.846, 1.357, 7.826], [4.282, 6.361, 6.507], [6.553, 4.772, 7.764], [3.389, 9.91, 6.508], [2.147, 6.038, 2.553], [0.042, 6.355, 4.521], [0.238, 0.126, 9.144], [2.976, 1.225, 8.043], [10.073, 8.138, 9.314], [7.174, 5.662, 10.457], [6.722, 7.031, 5.458], [9.541, 5.278, 9.472], [8.451, 2.891, 7.597], [6.568, 9.083, 3.019], [9.065, 8.494, 4.4], [4.96, 4.802, 3.563], [7.449, 3.436, 2.182], [10.422, 2.702, 9.397], [5.577, 9.767, 9.735], [2.636, 3.918, 8.461], [8.226, 1.28, 3.831]], "Sn": [[9.542, 1.153, 8.049], [5.724, 9.215, 0.976], [0.523, 1.482, 10.7], [5.63, 8.753, 4.867], [1.661, 10.302, 7.53], [7.85, 4.209, 9.213], [6.282, 0.917, 9.755], [0.523, 6.131, 1.314], [0.656, 4.542, 8.937], [4.412, 0.895, 6.42], [1.068, 4.692, 3.962], [8.56, 7.126, 10.093], [8.38, 8.223, 2.446], [9.14, 2.994, 3.133], [8.716, 6.478, 4.949], [3.024, 7.962, 2.184], [3.929, 3.203, 4.191], [0.479, 10.387, 2.518], [5.971, 6.721, 7.455], [3.364, 1.027, 1.551]], "Zn": [[3.55, 2.653, 9.525], [5.248, 6.026, 10.671], [0.476, 8.387, 4.788], [1.866, 2.619, 7.055], [2.848, 4.267, 1.235], [7.521, 9.406, 7.797], [1.082, 1.405, 4.749], [10.563, 7.338, 7.572], [9.509, 4.071, 6.273], [0.756, 9.052, 10.197], [8.548, 0.409, 0.845], [4.092, 6.116, 4.635], [8.928, 10.578, 4.962], [6.803, 4.879, 3.304], [6.405, 0.912, 3.296], [2.792, 5.385, 7.122], [2.693, 7.174, 9.448], [5.853, 3.158, 1.103], [6.626, 3.021, 6.791], [4.319, 9.091, 8.36]]}}, "run_times": ["r²SCAN response to a field in our DFT code, 4 runs (100 to 102 atoms): 32 to 38 s each on one H100."]}